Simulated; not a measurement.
{"material": "amorphous Hf₂Ta₂O₉ on monolayer MoS₂", "family": "amorphous insulators on monolayer channels", "design": {"channel": "MoS2", "host": "Ta", "guest": "Hf", "share": 0.5, "nitrogen": 0}, "what": "one periodic stack of amorphous Hf₂Ta₂O₉ and monolayer MoS₂, with two interfaces", "formula": "Hf16Mo12Ta16H8O76S24", "method": "A stack is periodic, with one perfect trigonal prismatic sheet of 12 formula units between the two faces of a film of the insulator. The film was melted and quenched alone by the learned potential PET-MAD, with every mass set to 25 u, and four hydrogens on each face, which extra anions balance (two H₂O in an oxide). Restraints kept it within 21 Å, the anions apart, and each hydrogen on an anion near its face. That potential, with D3's dispersion, laid the sheet on the film and set the stack's height. Then r²SCAN+rVV10 relaxed its atoms for up to about eight steps at Γ, and r²SCAN at one other k-point lined up the sheet and the film's middle by the potentials at their atoms. The insulator's edges are medians over 6 cells of the glass alone, which PET-MAD quenched and r²SCAN relaxed. They are from PBE0 with 1/ε∞ of exact exchange, in one snapshot of PET-MAD's zero-point and 300 K vibrations. The sheet is cut from the 2H crystal, as r²SCAN+rVV10 relaxes that. Its edges are the free sheet's in HSE06, each moved as spin–orbit coupling moves r²SCAN's. The code is our DFT code, but for the crystal, the spin–orbit shifts and the glass's ε∞, which are VASP's.", "check_against_measurements": {"summary": "This method failed its check, against 20 barriers for holes by photoemission on MoS₂ and WS₂ of one or more layers. A change of insulator was 1.31 eV off (root mean square), where 0.5 was allowed and predicting no change gives 1.28. The values were 1.0 eV off, and the worst, one each of TiO₂ and ZnO, 2.5 eV. Three changes of channel on silica were 0.95 eV off, against 0.57. Six conduction edges by internal photoemission were from 0.4 eV too low to 1.4 eV too high. These figures are from before hydrogen was tethered to the anions in the melt. The channel's gap, which the barrier for electrons subtracts, is unchecked, as are the density, the permittivity and the bonds.", "properties": {}}, "caveats": ["The barriers rest on the dipoles of the film's faces, which the potential and the assumed amount of hydrogen set, and the standard errors leave that out. The potential feels no long-range field, and nothing keeps a film unpolarised. So a stack's barriers are for the film's middle, between faces whose own can differ by 2 eV. An insulator that is grown on a sheet may meet it quite differently, and its screening of the sheet's gap isn't included.", "A stack has a gap if r²SCAN gives it over 0.3 eV at its one k-point. The others are averaged in, and the mean is unsound if they are the majority.", "By our own rule, a cell is partly crystallised if its cations' strongest Bragg peak is over half a perfect crystal's. Glassy ones have 0.15 to 0.4 of it, and some lie between.", "The hybrid's gaps of these glasses can miss those of real films by about 2 eV either way. Silica's is 9.9 eV against a measured 8.9 (Afanas'ev and Stesmans, 2000).", "The quick quench leaves defects in some films, such as molecules of water, or silicon with under four anions."], "against_photoemission": "This very pair wasn't compared. In the check's Hf₀.₆₄Al₀.₃₆O₁.₈₂ on multilayer MoS₂, the barrier for holes is 0.34 eV below one group's measured value. In the check's HfO₂ on multilayer MoS₂, the barrier for holes is 0.19 eV above the median of 2 series of measurements (whose values span 0.2 eV). This design may miss by another amount.", "this_stack": {"electron_barrier_ev": 1.068, "hole_barrier_ev": 2.721, "r2scan_gap_at_one_k_point_ev": 2.129}, "mean_of_all_stacks": {"electron_barrier_ev": 1.535, "hole_barrier_ev": 2.255, "percent_with_a_gap": 100.0}, "partly_crystallised": false, "strongest_bragg_peak_of_the_cations": 0.275, "closest_pair_across_without_hydrogen": {"atoms": "S–O", "angstrom": 3.08}, "hydrogens_on_no_anion": 0, "oxygens_with_two_or_more_hydrogens": 0, "quench_ps": 13.8, "structure_from_learned_potential": {"lattice_angstrom": [[11.0, 0.0, 0.0], [-5.5, 9.526, 0.0], [0.0, 0.0, 23.976]], "sites_fractional": [["Mo", 0.1607, 0.6516, 0.0571], ["S", 0.8275, 0.3192, 0.9927], ["S", 0.8271, 0.3171, 0.122], ["Mo", 0.3278, 0.9844, 0.0567], ["S", 0.9935, 0.6501, 0.9923], ["S", 0.9942, 0.6511, 0.1223], ["Mo", 0.1613, 0.1506, 0.056], ["S", 0.8278, 0.816, 0.9923], ["S", 0.8272, 0.8178, 0.1215], ["Mo", 0.3285, 0.4841, 0.0565], ["S", 0.9939, 0.151, 0.9912], ["S", 0.9927, 0.1481, 0.12], ["Mo", 0.4935, 0.817, 0.0563], ["S", 0.1612, 0.4845, 0.9929], ["S", 0.1605, 0.4837, 0.1208], ["Mo", 0.4943, 0.3176, 0.057], ["S", 0.1611, 0.9834, 0.9918], ["S", 0.1614, 0.9846, 0.1214], ["Mo", 0.6603, 0.6497, 0.0569], ["S", 0.3288, 0.318, 0.9918], ["S", 0.3272, 0.3178, 0.1214], ["Mo", 0.8267, 0.983, 0.0558], ["S", 0.4944, 0.6505, 0.9916], ["S", 0.4933, 0.6509, 0.1211], ["Mo", 0.6606, 0.1514, 0.0567], ["S", 0.3268, 0.8176, 0.9918], ["S", 0.328, 0.8183, 0.1217], ["Mo", 0.8274, 0.4842, 0.0575], ["S", 0.4941, 0.1514, 0.992], ["S", 0.494, 0.1511, 0.1218], ["Mo", 0.9944, 0.8168, 0.057], ["S", 0.6613, 0.4836, 0.9923], ["S", 0.6605, 0.484, 0.1222], ["Mo", 0.9928, 0.3165, 0.0567], ["S", 0.6601, 0.9846, 0.9913], ["S", 0.661, 0.9841, 0.121], ["O", 0.8174, 0.8058, 0.8658], ["O", 0.1777, 0.5217, 0.4273], ["O", 0.2802, 0.0804, 0.5035], ["O", 0.5469, 0.5687, 0.2436], ["O", 0.5145, 0.7889, 0.244], ["Hf", 0.2798, 0.3249, 0.6997], ["O", 0.5559, 0.1361, 0.4782], ["O", 0.1207, 0.3268, 0.7287], ["O", 0.6499, 0.3321, 0.3782], ["O", 0.4022, 0.7182, 0.3517], ["Ta", 0.2257, 0.7035, 0.4708], ["Hf", 0.2742, 0.6674, 0.6216], ["O", 0.0372, 0.0495, 0.5701], ["O", 0.8199, 0.2725, 0.4443], ["O", 0.2514, 0.3097, 0.6165], ["Hf", 0.5054, 0.7613, 0.5308], ["O", 0.5292, 0.2877, 0.6802], ["Hf", 0.6801, 0.3466, 0.4629], ["O", 0.6877, 0.2215, 0.2948], ["O", 0.4185, 0.8507, 0.4711], ["O", 0.0569, 0.4852, 0.87], ["O", 0.7614, 0.3789, 0.5427], ["O", 0.9718, 0.692, 0.8359], ["O", 0.1868, 0.142, 0.2442], ["O", 0.5501, 0.7673, 0.7953], ["O", 0.1521, 0.7656, 0.4099], ["O", 0.5228, 0.0218, 0.796], ["Hf", 0.0616, 0.8805, 0.5544], ["O", 0.2191, 0.3061, 0.4015], ["Hf", 0.5101, 0.1472, 0.3397], ["O", 0.9887, 0.8456, 0.4763], ["O", 0.6046, 0.9302, 0.695], ["Hf", 0.6575, 0.6664, 0.4404], ["O", 0.4558, 0.6137, 0.4575], ["Hf", 0.7043, 0.1804, 0.7971], ["O", 0.7614, 0.5628, 0.4589], ["O", 0.9485, 0.4528, 0.2562], ["Hf", 0.4082, 0.9988, 0.5358], ["O", 0.9124, 0.5456, 0.3751], ["O", 0.5913, 0.466, 0.5747], ["O", 0.2655, 0.4125, 0.3095], ["O", 0.1024, 0.4392, 0.6214], ["O", 0.5022, 0.6591, 0.602], ["O", 0.5772, 0.0209, 0.3781], ["Ta", 0.8585, 0.9472, 0.3708], ["O", 0.3211, 0.6713, 0.6991], ["O", 0.6765, 0.7248, 0.5222], ["Ta", 0.1005, 0.4231, 0.2739], ["O", 0.7216, 0.6517, 0.7721], ["O", 0.369, 0.9515, 0.7016], ["O", 0.2511, 0.9879, 0.6034], ["O", 0.2703, 0.617, 0.5335], ["O", 0.0392, 0.0514, 0.3409], ["Hf", 0.3446, 0.5318, 0.3859], ["O", 0.7771, 0.248, 0.8717], ["O", 0.9003, 0.1009, 0.4229], ["O", 0.4332, 0.9713, 0.29], ["Ta", 0.0823, 0.2357, 0.5769], ["Ta", 0.6542, 0.3618, 0.6132], ["Ta", 0.8319, 0.3972, 0.321], ["O", 0.0564, 0.2706, 0.2296], ["O", 0.207, 0.8311, 0.5198], ["O", 0.7666, 0.854, 0.6328], ["Ta", 0.069, 0.6129, 0.8133], ["Ta", 0.7878, 0.0021, 0.6794], ["Hf", 0.2334, 0.2098, 0.3239], ["Ta", 0.7387, 0.8297, 0.8006], ["O", 0.8533, 0.9393, 0.7384], ["O", 0.6527, 0.9683, 0.5255], ["Hf", 0.9735, 0.4847, 0.5688], ["Ta", 0.3685, 0.089, 0.663], ["Ta", 0.5766, 0.479, 0.2975], ["O", 0.4511, 0.4378, 0.7455], ["O", 0.69, 0.8625, 0.424], ["Ta", 0.9599, 0.6904, 0.4296], ["O", 0.1665, 0.2595, 0.4985], ["O", 0.6799, 0.3531, 0.7754], ["O", 0.0969, 0.6681, 0.6072], ["O", 0.5182, 0.1623, 0.5955], ["O", 0.9263, 0.1691, 0.6335], ["O", 0.2508, 0.1343, 0.7043], ["O", 0.419, 0.8541, 0.5864], ["O", 0.254, 0.7509, 0.8025], ["Ta", 0.6352, 0.4748, 0.739], ["O", 0.7535, 0.5069, 0.2854], ["Ta", 0.304, 0.2224, 0.4573], ["O", 0.5445, 0.5508, 0.367], ["Hf", 0.9756, 0.3596, 0.6939], ["O", 0.4445, 0.2801, 0.2944], ["O", 0.9925, 0.3555, 0.345], ["Ta", 0.6906, 0.6704, 0.5988], ["O", 0.7052, 0.5462, 0.6651], ["Hf", 0.428, 0.835, 0.7537], ["Ta", 0.5264, 0.8793, 0.3132], ["Hf", 0.686, 0.0519, 0.4516], ["O", 0.7334, 0.9363, 0.3164], ["O", 0.7742, 0.0217, 0.8273], ["O", 0.8803, 0.7197, 0.581], ["O", 0.9887, 0.5007, 0.7487], ["O", 0.4873, 0.3546, 0.4674], ["O", 0.3281, 0.1455, 0.3845], ["O", 0.8441, 0.7661, 0.3836], ["Hf", 0.0279, 0.3112, 0.4428], ["O", 0.0088, 0.5901, 0.4899], ["O", 0.8395, 0.3988, 0.6396], ["O", 0.2312, 0.6, 0.2463], ["O", 0.8141, 0.1833, 0.7266], ["O", 0.9979, 0.3271, 0.5272], ["H", 0.5434, 0.7176, 0.2381], ["H", 0.1043, 0.2108, 0.2284], ["H", 0.3322, 0.6614, 0.2409], ["H", 0.2594, 0.1664, 0.2168], ["H", 0.8661, 0.3317, 0.8789], ["H", 0.8045, 0.0541, 0.8649], ["H", 0.8764, 0.7602, 0.8611], ["H", 0.0983, 0.5017, 0.9068]]}, "structure_after_r2scan": {"lattice_angstrom": [[11.0, 0.0, 0.0], [-5.5, 9.526, 0.0], [0.0, 0.0, 23.976]], "sites_fractional": [["Mo", 0.217, 0.6406, 0.0543], ["S", 0.8848, 0.3076, 0.9899], ["S", 0.8836, 0.3063, 0.1196], ["Mo", 0.3841, 0.9737, 0.0541], ["S", 0.0502, 0.6412, 0.9897], ["S", 0.051, 0.6402, 0.12], ["Mo", 0.2175, 0.14, 0.0537], ["S", 0.8853, 0.806, 0.9895], ["S", 0.8831, 0.8069, 0.1197], ["Mo", 0.3845, 0.4739, 0.0539], ["S", 0.0503, 0.14, 0.9886], ["S", 0.05, 0.1385, 0.1182], ["Mo", 0.5504, 0.8069, 0.0534], ["S", 0.2169, 0.4737, 0.989], ["S", 0.2177, 0.4735, 0.119], ["Mo", 0.5509, 0.3069, 0.0543], ["S", 0.2168, 0.9727, 0.9891], ["S", 0.2184, 0.9746, 0.1196], ["Mo", 0.7173, 0.6401, 0.0542], ["S", 0.3846, 0.307, 0.9889], ["S", 0.3837, 0.307, 0.1193], ["Mo", 0.8834, 0.9726, 0.0537], ["S", 0.5511, 0.64, 0.9885], ["S", 0.5505, 0.6412, 0.1186], ["Mo", 0.7174, 0.1402, 0.0541], ["S", 0.3831, 0.8069, 0.9887], ["S", 0.3843, 0.8071, 0.119], ["Mo", 0.8841, 0.4738, 0.0547], ["S", 0.5506, 0.1404, 0.989], ["S", 0.5509, 0.1401, 0.1193], ["Mo", 0.0508, 0.807, 0.055], ["S", 0.7178, 0.4734, 0.9891], ["S", 0.7168, 0.4736, 0.1197], ["Mo", 0.0504, 0.3064, 0.0543], ["S", 0.7175, 0.9741, 0.9883], ["S", 0.7169, 0.9728, 0.1189], ["O", 0.7959, 0.8078, 0.8667], ["O", 0.1602, 0.5248, 0.4285], ["O", 0.2611, 0.0848, 0.5047], ["O", 0.529, 0.5697, 0.2472], ["O", 0.4973, 0.7884, 0.2452], ["Hf", 0.2653, 0.3277, 0.7002], ["O", 0.5385, 0.1405, 0.4785], ["O", 0.106, 0.3306, 0.7278], ["O", 0.6292, 0.3358, 0.3787], ["O", 0.3863, 0.7222, 0.353], ["Ta", 0.2083, 0.7076, 0.4711], ["Hf", 0.2588, 0.671, 0.6227], ["O", 0.0218, 0.0562, 0.5715], ["O", 0.803, 0.2771, 0.4443], ["O", 0.2362, 0.3176, 0.6172], ["Hf", 0.4864, 0.7634, 0.5309], ["O", 0.5036, 0.297, 0.6789], ["Hf", 0.6644, 0.3506, 0.4631], ["O", 0.6705, 0.221, 0.2974], ["O", 0.4009, 0.8552, 0.4717], ["O", 0.0458, 0.4875, 0.8721], ["O", 0.7443, 0.3849, 0.5431], ["O", 0.9489, 0.6874, 0.8375], ["O", 0.1723, 0.1385, 0.2455], ["O", 0.53, 0.7748, 0.799], ["O", 0.1334, 0.7681, 0.4102], ["O", 0.5074, 0.03, 0.7969], ["Hf", 0.0467, 0.8883, 0.5539], ["O", 0.2007, 0.3089, 0.4027], ["Hf", 0.4914, 0.1481, 0.3414], ["O", 0.9723, 0.8515, 0.476], ["O", 0.587, 0.9364, 0.6965], ["Hf", 0.6383, 0.6681, 0.4415], ["O", 0.4368, 0.6179, 0.4579], ["Hf", 0.6893, 0.1882, 0.7985], ["O", 0.744, 0.5668, 0.4605], ["O", 0.9271, 0.4475, 0.256], ["Hf", 0.3917, 0.0027, 0.5366], ["O", 0.8927, 0.5442, 0.3777], ["O", 0.5765, 0.4724, 0.5745], ["O", 0.2442, 0.4113, 0.3102], ["O", 0.0851, 0.4434, 0.6217], ["O", 0.4835, 0.6635, 0.6027], ["O", 0.5574, 0.0219, 0.3796], ["Ta", 0.8404, 0.9496, 0.3722], ["O", 0.3072, 0.6804, 0.7001], ["O", 0.6577, 0.7282, 0.5229], ["Ta", 0.0807, 0.4198, 0.2728], ["O", 0.7021, 0.6606, 0.7718], ["O", 0.3536, 0.9592, 0.7029], ["O", 0.2341, 0.9914, 0.6036], ["O", 0.2542, 0.6214, 0.5337], ["O", 0.021, 0.0534, 0.3428], ["Hf", 0.3267, 0.535, 0.3862], ["O", 0.7583, 0.268, 0.8715], ["O", 0.8825, 0.1035, 0.4245], ["O", 0.4154, 0.9746, 0.2909], ["Ta", 0.0661, 0.2428, 0.578], ["Ta", 0.6365, 0.367, 0.6136], ["Ta", 0.8148, 0.3986, 0.3214], ["O", 0.0346, 0.2616, 0.2315], ["O", 0.1908, 0.8366, 0.5197], ["O", 0.7473, 0.8582, 0.6343], ["Ta", 0.0516, 0.6136, 0.8158], ["Ta", 0.7698, 0.0079, 0.6808], ["Hf", 0.2149, 0.2109, 0.3241], ["Ta", 0.7189, 0.8363, 0.8022], ["O", 0.8348, 0.9462, 0.7401], ["O", 0.6332, 0.972, 0.5263], ["Hf", 0.9557, 0.4902, 0.5695], ["Ta", 0.3497, 0.0937, 0.6633], ["Ta", 0.5602, 0.4786, 0.2999], ["O", 0.4327, 0.4438, 0.7476], ["O", 0.6726, 0.8651, 0.4257], ["Ta", 0.9409, 0.6933, 0.4299], ["O", 0.15, 0.266, 0.4998], ["O", 0.6618, 0.3589, 0.7731], ["O", 0.081, 0.6723, 0.6077], ["O", 0.5019, 0.1664, 0.5968], ["O", 0.9085, 0.1741, 0.6342], ["O", 0.2283, 0.1349, 0.7042], ["O", 0.4003, 0.8578, 0.5869], ["O", 0.2339, 0.7549, 0.8033], ["Ta", 0.6171, 0.4826, 0.7394], ["O", 0.7389, 0.5106, 0.2872], ["Ta", 0.2873, 0.2275, 0.4582], ["O", 0.5243, 0.5496, 0.369], ["Hf", 0.9591, 0.3636, 0.6948], ["O", 0.4265, 0.2806, 0.296], ["O", 0.9763, 0.3589, 0.3454], ["Ta", 0.6744, 0.6764, 0.5996], ["O", 0.6873, 0.5526, 0.6651], ["Hf", 0.4108, 0.8422, 0.7562], ["Ta", 0.509, 0.882, 0.3129], ["Hf", 0.6685, 0.0547, 0.4524], ["O", 0.7156, 0.9404, 0.3181], ["O", 0.7577, 0.0319, 0.8291], ["O", 0.8639, 0.7288, 0.581], ["O", 0.9748, 0.5032, 0.7502], ["O", 0.4704, 0.3593, 0.4683], ["O", 0.3094, 0.1483, 0.3861], ["O", 0.8247, 0.7668, 0.3843], ["Hf", 0.0115, 0.3145, 0.4435], ["O", 0.9926, 0.5965, 0.4911], ["O", 0.8215, 0.4037, 0.6406], ["O", 0.2101, 0.5982, 0.2466], ["O", 0.7973, 0.189, 0.7277], ["O", 0.9787, 0.3309, 0.528], ["H", 0.5239, 0.7151, 0.2389], ["H", 0.0831, 0.2041, 0.2271], ["H", 0.3102, 0.6602, 0.239], ["H", 0.2426, 0.1535, 0.218], ["H", 0.8508, 0.3363, 0.8846], ["H", 0.7774, 0.053, 0.8683], ["H", 0.855, 0.7624, 0.8615], ["H", 0.1177, 0.485, 0.8943]]}, "definitions": "The barrier for holes is the channel's valence edge less the insulator's, and that for electrons is the insulator's conduction edge less the channel's. By our own rule, the glass's valence edge passes over one filled level for every 20 anions, which in oxides usually puts it 0.2 to 0.7 eV under the highest, and with nitrogen can put it further. Its conduction edge passes over up to as many empty levels that are spread over fewer than ten atoms.", "run_times": ["r²SCAN and HSE06 on the channel in our DFT code, 2 runs (3 to 12 atoms): 8 to 30 s each on 16 vCPUs (AMD EPYC, Intel Xeon).", "melt, quench and vibrations of the glass with PET-MAD, 6 runs (104 atoms): 1,534 to 1,599 s each on 4 vCPUs (AMD EPYC).", "r²SCAN relaxation of the glass in our DFT code, 6 runs (104 atoms): 231 to 659 s each on 16 vCPUs (AMD EPYC, Intel Xeon).", "levels of the glass in our DFT code, once with HSE06 and twice with dielectric-dependent PBE0, 6 runs (104 atoms): 315 to 992 s each on 16 vCPUs (AMD EPYC, Intel Xeon).", "melt and quench of the film with PET-MAD, 16 runs (116 atoms): 1,601 to 2,113 s each on 4 vCPUs (AMD EPYC).", "relaxation of the sheet on the film with PET-MAD and D3, 16 runs (152 atoms): 332 to 629 s each on 4 vCPUs (AMD EPYC).", "r²SCAN+rVV10 relaxation of the stack in our DFT code, 16 runs (152 atoms): 73 to 117 s each on 16 vCPUs (AMD EPYC)."]}